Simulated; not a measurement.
{"formula": "BaTa2O6", "space_group": "Pmma", "property": "elastic stiffness", "method": {"name": "r²SCAN, from the stresses under small strains with the atoms relaxed, at 0 K", "program": "dft", "known_error": "In our tests of r²SCAN on semiconductors and insulators without moments, the bulk modulus was typically 6% from the measured one (167 crystals), and the shear modulus 4%, mostly too high (57)."}, "notes": ["The values leave out spin–orbit coupling.", "The remaining notes are on the crystal's structure and ground state.", "In a wide-gap oxide of Ti, V, Nb, Ta, Mo or W, the gap in r²SCAN is typically 0 to 15% below the measured edge of absorption, by our tests."], "caution": "Some of these results are doubtful; see the notes after them.", "values": {"bulk_modulus_GPa": null, "shear_modulus_GPa": null, "young_modulus_GPa": null, "poisson_ratio": null, "elastically_stable": null, "elastic_constants_GPa": null, "density_g_per_cm3": 7.78}, "measured": ["Measured on BaTa2O6 (hexagonal, P6/mmm): density 7.65 g/cm³ (experimental density)."], "structure": {"cell": {"a": 10.467, "b": 3.922, "c": 6.194}, "sites": [["Ba", "2e", 0.25, 0, 0.1848], ["Ta", "4j", 0.0759, 0.5, 0.7151], ["O", "2b", 0, 0.5, 0], ["O", "2f", 0.25, 0.5, 0.8377], ["O", "4i", 0.0815, 0, 0.7205], ["O", "4j", 0.1083, 0.5, 0.3975]], "relaxed_in": "r²SCAN", "starting_structure": "a calculated one from the Open Quantum Materials Database"}, "ground_state": {"method": "r²SCAN", "program": "dft", "energy_above_hull_meV_per_atom": 24, "magnetic_order": "none"}, "notes_on_the_results": {"notes": ["Two cells with opposite strains lie on average 0.21 meV per atom lower than they would if their stress were linear in the strain, so the stresses give no reliable elastic constants. That happens where the structure is a shallow saddle at 0 K, so that a small strain of either sign tips its atoms off their places.", "A linear fit to the stresses all the same gives, in GPa, C₁₁ = 203, C₁₂ = 69.1, C₁₃ = 116, C₂₂ = 499, C₂₃ = 25.0, C₃₃ = 261, C₄₄ = 57.7, C₅₅ = 21.2, C₆₆ = 58.2 (atoms relaxed under strains of about 1%, x along a and y in the plane of a and b). Hill's mean of those gives a bulk modulus of 149 GPa and a shear modulus of 62.4 GPa. These numbers may be far off, and don't count as results.", "The remaining notes are on the crystal's structure and ground state.", "The crystal lies 24 meV per atom above another structure of this formula, one built by analogy with a form of BaNb₂O₆, in space group Pbam."]}, "run_times": {"this_property": ["r²SCAN relaxation in a fixed cell for the elastic constants, 7 runs (18 atoms, 80 k-points): from 8 s (2 steps) to 33 s (8 steps) on 16 vCPUs (AMD EPYC), summing to 2.4 min."]}}